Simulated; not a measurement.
{"formula": "Tl2BaSnTe4", "space_group": "I-42m", "property": "lattice thermal conductivity", "of": {"temperature_K": 300}, "method": {"name": "harmonic phonons by finite displacements in r²SCAN+rVV10", "program": "Our DFT code for the forces and phonopy 4.13 for the interpolation, with our own scripts for the force constants and sums", "known_error": "In our tests of r²SCAN, 11 of 136 crystals with a measured structure had an imaginary mode, and in 7 crystals whose lowest mode was at 20i to 73i cm⁻¹, VASP's lay within 9 cm⁻¹ of it."}, "notes": ["Wavevectors q are in the reciprocal axes of the conventional cell.", "The vibrations are calculated without spin–orbit coupling, which can shift them with such heavy atoms.", "The remaining notes are on the crystal's structure and ground state.", "Without spin–orbit coupling, a narrow gap in r²SCAN+rVV10 of a compound of Sb, Te, Hg or Tl can be too wide as well as too narrow.", "With spin–orbit coupling a gap in r²SCAN+rVV10 is usually too narrow, so it needn't be nearer the real one than the gap without."], "caution": "Some of these results are doubtful; see the notes after them.", "values": {"conductivity_W_per_m_K": null}, "structure": {"cell": {"a": 8.186, "c": 8.383}, "sites": [["Tl", "4c", 0, 0.5, 0], ["Ba", "2a", 0, 0, 0], ["Sn", "2b", 0, 0, 0.5], ["Te", "8i", 0.1977, 0.1977, 0.308]], "relaxed_in": "r²SCAN+rVV10", "starting_structure": "a calculated one, made by putting other elements into a structure from the Materials Project or the Crystallography Open Database and relaxing it with the learned potential PET-OMat"}, "ground_state": {"method": "r²SCAN+rVV10", "program": "our DFT code", "energy_above_hull_meV_per_atom": 0, "magnetic_order": "none"}, "notes_on_the_results": {"notes": ["No conductivity was calculated, since the Boltzmann equation needs every phonon to be real.", "There are imaginary modes at 1 of the 4 wavevectors that were calculated. The lowest calculated mode is 16i cm⁻¹ at the zone-boundary point q = (0, 0, 1). It has 78% of its kinetic energy on Tl and 22% on Te. Tl moves furthest. So the crystal would probably distort at 0 K, unless zero-point motion prevents it. Heat can make such a structure stable, which harmonic phonons can't show."]}, "run_times": {"this_property": ["Our DFT code, r²SCAN+rVV10 single point (8 atoms, 6×6×6 k-mesh): 52 s on 4 vCPUs (Intel Xeon).", "Our DFT code, r²SCAN+rVV10 single point, 36 runs: from 14 s (8 atoms, 6×6×6 k-mesh) to 78 s (16 atoms, 108 k-points) on 16 vCPUs, summing to 27 min.", "Our DFT code, r²SCAN DFPT permittivity and Born charges with their ground state (8 atoms, 192 k-points, further k-points of its own for the field's response): 69 s on 16 vCPUs (Intel Xeon).", "phonopy, phonon spectrum and thermal properties from given force constants (8 atoms): 2 s on 4 vCPUs (AMD EPYC).", "phonopy, phonon density of states from given force constants (8 atoms): 1 s on 4 vCPUs (AMD EPYC).", "Together these used 7.6 vCPU-hours."]}}